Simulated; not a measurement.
{"formula": "C11H20N2O2", "space_group": "Pc", "property": "refractive index and optical absorption", "method": {"name": "r²SCAN+rVV10 by independent particles, moved to HSE06's gap, without excitons, local fields, phonons or spin–orbit coupling", "program": "dft", "known_error": "In our tests on three crystals of molecules or rare-gas atoms the refractive index was 6 to 9% too high, partly because their relaxed cells are denser than the measured ones."}, "notes": ["Local fields, which are strong in a molecule or a molecular ion, would lower the index most along its bonds, and can halve the birefringence, though they hardly changed a carbonate's.", "The onsets rest on HSE06's gap, which is too narrow in such crystals, and leave out excitons, which lower a real edge and so take back much of that error, or reverse it. In our two tests, that gap lay 0.3 and 0.4 eV above the measured edge of absorption.", "Coordinates of k are in the reciprocal axes of the conventional cell.", "The remaining notes are on the crystal's structure and ground state.", "In a crystal of molecules, the gap in r²SCAN+rVV10 was typically 35 to 45% narrower than by G₀W₀ in our tests."], "structure": {"cell": {"a": 9.211, "b": 9.469, "c": 7.432, "beta": 114.37}, "sites": [["C", "2a", 0, 0.0559, 0], ["C", "2a", 0.0068, 0.3713, 0.4296], ["C", "2a", 0.1381, 0.3273, 0.6272], ["C", "2a", 0.2879, 0.2844, 0.6025], ["C", "2a", 0.396, 0.1257, 0.9], ["C", "2a", 0.4335, 0.249, 0.7942], ["C", "2a", 0.4454, 0.3173, 0.1027], ["C", "2a", 0.5772, 0.2179, 0.7463], ["C", "2a", 0.72, 0.1504, 0.9119], ["C", "2a", 0.8657, 0.1496, 0.8637], ["C", "2a", 0.8484, 0.4057, 0.4383], ["H", "2a", 0.0423, 0.0888, 0.1542], ["H", "2a", 0.0486, 0.4634, 0.3754], ["H", "2a", 0.102, 0.0571, 0.9611], ["H", "2a", 0.0963, 0.24, 0.6906], ["H", "2a", 0.1646, 0.4157, 0.7309], ["H", "2a", 0.2645, 0.1913, 0.5072], ["H", "2a", 0.3236, 0.3689, 0.5287], ["H", "2a", 0.3879, 0.1107, 0.1778], ["H", "2a", 0.4774, 0.4617, 0.909], ["H", "2a", 0.5364, 0.1503, 0.6152], ["H", "2a", 0.6117, 0.3188, 0.703], ["H", "2a", 0.6903, 0.0414, 0.9343], ["H", "2a", 0.748, 0.2064, 1.0516], ["H", "2a", 0.7598, 0.4398, 0.2945], ["H", "2a", 0.7993, 0.314, 0.4832], ["H", "2a", 0.8291, 0.1137, 0.711], ["H", "2a", 0.9079, 0.2584, 0.868], ["H", "2a", 0.8615, 0.4905, 0.5438], ["H", "2a", 0.9896, 0.2873, 0.3211], ["H", "2a", 0.9599, 0.0536, 0.4906], ["O", "2a", 0.3602, 0.005, 0.8386], ["O", "2a", 0.454, 0.3858, 0.2463], ["N", "2a", 0.4073, 0.1733, 0.0767], ["N", "2a", 0.4696, 0.3591, 0.944]], "relaxed_in": "r²SCAN+rVV10", "starting_structure": "a measured one from the Crystallography Open Database"}, "values": {"refractive_index_at_long_wavelengths": 1.57, "electronic_permittivity": 2.47, "refractive_index_at_589_nm": 1.59, "refractive_index_at_589_nm_by_polarisation": {"perpendicular to the bc plane": 1.52, "along b": 1.6, "along c": 1.63}, "birefringence_at_long_wavelengths": 0.102, "birefringence_at_589_nm": 0.11, "abbe_number": 57, "onset_of_direct_absorption_at_1_per_μm_eV": 6.03, "onset_above_band_gap_eV": 0.01, "onset_of_direct_absorption_at_10_per_μm_eV": 6.21, "direct_absorption_at_589_nm_per_μm": 0, "efficiency_of_an_ideal_solar_cell_0.5_μm_thick_by_direct_absorption_percent": 0.0}, "ground_state": {"method": "r²SCAN+rVV10", "program": "dft", "energy_above_hull_meV_per_atom": 75, "magnetic_order": "none"}, "notes_on_the_results": {"notes": ["Every transition is moved up by 1.11 eV, which makes the least direct gap 6.03 eV, as in HSE06. That is also its band gap, to within 0.02 eV.", "The transition across r²SCAN+rVV10's least direct gap, at the zone-boundary point k = (0.5, 0, 0), is weak: its Kane energy 2|p|²/m is 0.26 eV, as a mean over polarisations. The first transition at that point whose mean Kane energy is 1 eV or more lies 1.01 eV higher.", "Some polarisation reaches 1 per μm at 6.03 eV, and at 6.23 eV all of them do, a spread of 0.20 eV. The first polarisation lies at 17° from c and the last at 38° from a, 87° apart.", "Up to 13 eV, the mean ε₂, smoothed by 0.1 eV, has peaks of 0.63 at 6.3 eV, 2.6 at 7.2 eV and 0.67 at 8.1 eV."]}, "run_times": {"this_property": ["HSE06 single point with band energies (70 atoms, 12 k-points, bands at 6 k-points): 36 s on 16 vCPUs (AMD EPYC).", "r²SCAN+rVV10 single point with independent-particle optics (70 atoms, 36 k-points, 240 bands, k·p interpolation between the k-points): 54 s on 16 vCPUs (AMD EPYC).", "r²SCAN+rVV10 single point with independent-particle optics (70 atoms, 36 k-points, 1 k-point for the optics, 107 empty bands): 48 s on 16 vCPUs (AMD EPYC).", "Together these used 37 vCPU-minutes."]}}